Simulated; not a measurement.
{"formula": "La2Pd4Sb3As", "space_group": "P-4m2", "property": "band gap", "method": {"name": "HSE06, without phonons or spin–orbit coupling, but for the values that name the coupling", "program": "dft", "known_error": "In our tests HSE06 closed several narrow gaps, of up to 0.3 eV, and an optical one of 0.75 eV. A zero can also be false where the real crystal has a lower symmetry."}, "values": {"band_gap_eV": 0.0, "band_gap_with_spin_orbit_eV": 0.0}, "structure": {"cell": {"a": 4.645, "c": 10.288}, "sites": [["La", "2g", 0, 0.5, 0.2527], ["Pd", "1a", 0, 0, 0], ["Pd", "1b", 0.5, 0.5, 0], ["Pd", "2g", 0, 0.5, 0.6147], ["Sb", "1c", 0.5, 0.5, 0.5], ["Sb", "2g", 0, 0.5, 0.8687], ["As", "1d", 0, 0, 0.5]], "relaxed_in": "r²SCAN", "starting_structure": "a calculated one from the Alexandria database"}, "ground_state": {"method": "r²SCAN", "program": "dft", "energy_above_hull_meV_per_atom": 15, "band_gap_eV": 0.0, "band_gap_with_spin_orbit_eV": 0.0, "magnetic_order": "none"}, "notes_on_the_results": {"notes": ["When HSE06 is made self-consistent with spin–orbit coupling, there is still no gap."]}, "run_times": {"this_property": ["HSE06 single point with band energies (10 atoms, 64 k-points, bands at 5 k-points): 40 s on 16 vCPUs (AMD EPYC).", "r²SCAN+SOC single point with band energies (10 atoms, 128 k-points, with a search for the band edges over many further k-points): 37 s on 16 vCPUs (AMD EPYC).", "HSE06+SOC single point with band energies (10 atoms, 64 k-points, bands at 2 k-points): 2.9 min on 32 vCPUs (AMD EPYC).", "Together these used 1.9 vCPU-hours."]}}